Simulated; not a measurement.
{"formula": "Y2Fe", "space_group": "I4/mmm", "property": "relaxed structure and formation energy", "method": {"name": "r²SCAN+rVV10", "program": "dft", "known_error": "On layered crystals in our tests, it missed measured formation enthalpies by 0.08 eV per atom and volumes by 1.9% on average. Its competing phases and elements may have used any of our builds. Put on one zero, their energies agreed within 0.13 meV per atom in nine of ten, but about one magnetic run in fifty ended in another state."}, "notes": ["A learned potential took the relaxation's first steps, and DFT finished it. No distortion of lower symmetry was looked for, except any that an order of spins or orbitals brings, so the crystal may be unstable against one.", "The hull is built from a list of measured and predicted phases of these elements, in the same method. Most of those were relaxed by a learned potential and then loosely by DFT, which in a few left the potential's cell as it was.", "In our tests the cohesive energies of 22 transition metals missed by 0.4 eV per atom on average, and a compound carries its elements' errors in proportion.", "The states at the Fermi level are averaged over about 0.1 eV.", "Our list of phases has no other structure of this formula, so none was compared.", "r²SCAN puts the magnetic metals Cr, Fe and Co too low in energy beside many of their compounds, so one that has been made can seem unstable, most of all where that element is among its competing phases. In our tests, the formation energies of CoSb, Co₂P, Zr₂Co, HfCo₂, FeGe, FeSi and Cr₃Si lay about 0.1 to 0.2 eV per atom above measured ones, but those of Pt's alloys with Cr or Fe (CrPt₃, FePt, FePt₃ and Fe₃Pt) lay about as far below.", "r²SCAN+rVV10 can give a metal moments that are too large, or that the real one lacks, and can choose the wrong order."], "caution": "Some of these results are doubtful; see the notes after them.", "structure": {"cell": {"a": 3.394, "c": 13.058}, "sites": [["Y", "4e", 0, 0, 0.3668], ["Fe", "2a", 0, 0, 0]], "relaxed_in": "r²SCAN+rVV10", "before_relaxation": {"source": "a calculated one from the Alexandria database", "space_group": "I4/mmm", "cell": {"a": 3.347, "c": 12.858}, "sites": [["Y", "4e", 0, 0, 0.3744], ["Fe", "2a", 0, 0, 0]]}}, "values": {"formation_energy_eV_per_atom": 0.172, "energy_above_hull_meV_per_atom": 178, "cohesive_energy_eV_per_atom": 4.36, "band_gap_eV": 0.0, "states_at_fermi_level_per_eV_per_atom": 1.13, "unenhanced_sommerfeld_coefficient_mJ_per_K2_per_mol_of_atoms": 2.65, "density_g_per_cm3": 5.16, "volume_Å3_per_atom": 25.07, "magnetic_order": "antiferromagnetic", "kind_of_order_is_decided_in_this_method": false, "net_moment_μB_per_formula_unit": 0.0, "dimensions_of_bonding": 2, "is_polar": false, "nearest_neighbours_Å": {"Y–Fe": 2.96}, "neighbours": {"Y": "4 Fe at 2.96 Å and 5 Y (4 at 3.39 and 1 at 3.48 Å)", "Fe": "8 Y at 2.96 Å and 4 Fe at 3.39 Å"}, "lowest_mixture_of_other_formulas": [{"formula": "Y", "share_of_atoms": 0.58}, {"formula": "Y6Fe23", "space_group": "Fm-3m", "share_of_atoms": 0.42, "formation_energy_eV_per_atom": -0.012, "structure_is_from": "the Materials Project"}], "energy_above_that_mixture_meV_per_atom": 178}, "notes_on_the_results": {"notes": ["The strongest bonds, judged by their lengths, form layers, and the shortest contact between those is Y–Y at 3.88 Å.", "The formation energy is relative to hcp Y (ferromagnetic in r²SCAN+rVV10, unlike the real metal; the moments lower that metal by about 40 meV per Y atom) and ferromagnetic bcc Fe.", "The magnetic order is undecided, since the lowest states are too close to rank with confidence."]}, "run_times": {"relaxation_and_ground_state": ["The learned potential PET-OMat, first guess at the structure, which DFT may not use (3 atoms): 9 s on 4 vCPUs (Intel Xeon).", "r²SCAN+rVV10 single point, 11 runs: from 7 s (3 atoms, 400 k-points, light settings) to 21 s (6 atoms, 256 k-points, spin-polarised, light settings) on 4 vCPUs (Intel Xeon), summing to 2.4 min.", "r²SCAN+rVV10 single point, 3 runs (6 atoms, spin-polarised): from 15 s (1,600 k-points) to 20 s (288 k-points, light settings) on 16 vCPUs (Intel Xeon), summing to 51 s.", "r²SCAN+rVV10 relaxation, 2 runs (3 atoms, 512 k-points, 6 steps): 14 s and 21 s (spin-polarised) on 4 vCPUs (Intel Xeon).", "r²SCAN+rVV10 relaxation, 3 runs (spin-polarised): from 11 s (6 atoms, 256 k-points, 5 steps) to 18 s (3 atoms, 3,200 k-points, 5 steps) on 16 vCPUs (Intel Xeon), summing to 44 s.", "r²SCAN+rVV10 single point (12 atoms, 98 k-points, spin-polarised, light settings): 56 s on 4 vCPUs (Intel Xeon).", "r²SCAN+rVV10 single point with band energies (6 atoms, 1,600 k-points, bands at 162 k-points, spin-polarised): 25 s on 16 vCPUs (Intel Xeon).", "Together these used 48 vCPU-minutes."]}}